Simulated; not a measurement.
{"formula": "Zn2VN3", "space_group": "Cmc2_1", "property": "refractive index and optical absorption", "method": {"name": "r²SCAN by independent particles, moved to HSE06's gap, without excitons, local fields, phonons or spin–orbit coupling", "program": "dft", "known_error": "In our tests on 54 crystals with direct gaps over 1.2 eV, it missed the refractive index measured below the gap by 3% on average, while Abbe numbers were about a quarter too high, and absorption near the edge was often only half the measured."}, "notes": ["The onsets share the error of HSE06's gap. In our tests on 150 semiconductors to which it gave 1 to 4 eV, HSE06 missed the measured gap by 0.3 eV on average, and was up to about 1 eV too narrow in ionic ones.", "Coordinates of k are in the reciprocal axes of the conventional cell.", "The remaining notes are on the crystal's structure and ground state.", "The gap in r²SCAN is typically 20 to 30% too narrow, by our tests."], "structure": {"cell": {"a": 9.475, "b": 5.555, "c": 5.225}, "sites": [["Zn", "8b", 0.1665, 0.1642, 0], ["V", "4a", 0, 0.337, 0.4885], ["N", "4a", 0, 0.3548, 0.8453], ["N", "8b", 0.1524, 0.1803, 0.3869]], "relaxed_in": "r²SCAN", "starting_structure": "a calculated one from the Materials Project"}, "values": {"refractive_index_at_long_wavelengths": 2.73, "electronic_permittivity": 7.46, "refractive_index_at_589_nm": 2.97, "refractive_index_at_589_nm_by_polarisation": {"along a": 3.12, "along b": 2.88, "along c": 2.89}, "birefringence_at_long_wavelengths": 0.165, "birefringence_at_589_nm": 0.236, "abbe_number": null, "onset_of_direct_absorption_at_1_per_μm_eV": 2.55, "onset_above_band_gap_eV": 0.21, "onset_of_direct_absorption_at_10_per_μm_eV": 3.33, "direct_absorption_at_589_nm_per_μm": 0, "efficiency_of_an_ideal_solar_cell_0.5_μm_thick_by_direct_absorption_percent": 10.0}, "ground_state": {"method": "r²SCAN", "program": "dft", "energy_above_hull_meV_per_atom": 0, "magnetic_order": "none"}, "notes_on_the_results": {"notes": ["Every transition is moved up by 0.90 eV, which makes the least direct gap 2.53 eV, as in HSE06. The band gap in HSE06 is 2.35 eV, and without phonons nothing is absorbed between the two.", "The transition across r²SCAN's least direct gap, at the zone-boundary point k = (1, 0, 0), is weak: its Kane energy 2|p|²/m is 0.49 eV, as a mean over polarisations (1.5 along a, 0.00 along b and 0.00 along c). The first transition at that point whose mean Kane energy is 1 eV or more lies 2.33 eV higher.", "Some polarisation reaches 1 per μm at 2.53 eV, and at 2.98 eV all of them do, a spread of 0.45 eV. By axis, it is first reached at 2.53 eV along a, 2.98 eV along b and 2.95 eV along c.", "Up to 10 eV, the mean ε₂, smoothed, has peaks of 11 at 4.0 eV and 10 at 5.8 eV.", "The mean index rises by 0.2889 from 656 to 486 nm, for an Abbe number of 6.8, which doesn't count, since the crystal absorbs at or near those wavelengths.", "Sunlight (AM1.5G) offers 8.2 mA/cm² above the band gap of 2.35 eV, of which a film 500 nm thick on a mirror, with no reflection at its front, absorbs 5.3 by direct transitions. With only the radiative loss of a perfect absorber with that gap, a film's efficiency would be 10.0%."]}, "run_times": {"this_property": ["HSE06 single point with band energies (12 atoms, 5×5×5 k-mesh, bands at 6 k-points): 33 s on 16 vCPUs (AMD EPYC 9R45).", "r²SCAN single point with independent-particle optics, 2 runs (12 atoms, 120 k-points): 17 s (1 k-point for the optics, 27 empty bands) and 3.9 min (43 empty bands) on 4 vCPUs (AMD EPYC).", "Together these used 26 vCPU-minutes."]}}